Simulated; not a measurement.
{"material": "amorphous SiO₂/largely crystalline HfO₂ with an oxide layer of 75% Po and 25% Dy", "family": "dipole layers between amorphous silica and largely crystalline hafnia", "design": {"dopant": "Dy", "codopant": "Po", "share": 75}, "added_cations_1e14_per_cm2": {"Dy": 1.81, "Po": 5.44}, "method": "Learned potentials made this structure. NEP89 quenched the two films, and PET-MAD relaxed them, and then, with every mass set to 25 u, melted the middle of the stack at 5000 K, held it at 3200 K for 4.5 ps, cooled it to 1400 K in 9 ps and then to 100 K, and relaxed it. r²SCAN in our DFT code at 500 eV (PAW, Γ point, dipole correction) then relaxed it for up to 12 steps, towards 0.12 eV/Å. Atoms tagged 0 stayed where the potentials put them, and those tagged 2 moved as one body. The undoped stacks' and crystalline oxides' values were calculated beforehand in our DFT code, with the same PAW files. A threshold shift is the vacuum step of a blank, which is the same stack with a layer of HfO₂, less this stack's. The learned potential is poor for open 4f shells, so it melted Y in place of Dy, and only the DFT relaxation tells the two apart. There Dy is trivalent, with its 4f electrons held in the core, so their levels are left out of the gap.", "check_against_measurements": "This method missed its check: for six elements, differences between mean shifts were 0.32 V off, where 0.25 was allowed and predicting no change gives 0.44. That supports a large change's direction, and not its size. The other quantities are unchecked. Measured with Dy alone, in other stacks: about −0.25 V from a 1 nm cap, of which an unknown share reached the interface (Van Elshocht et al., Journal of Vacuum Science and Technology B 27, 209, 2009). No measured shift was compared for Po.", "limits": "There is no silicon channel, gate metal or fixed charge, and the layer was put at the interface by hand. The potentials have no explicit long-range electrostatics. PET-MAD's energies favour large dipoles more than r²SCAN's do, so it probably exaggerates differences between layers. The slab's free faces can set its gap. The melt's height is fixed by an assumed volume for each oxide, which the added thickness mostly repeats.", "note": "This is one small glass. Its step scatters from glass to glass by 0.6 to 1.2 V, depending on the layer, so only the mean of many is a prediction. A state's shares are as our DFT code divides it among the atoms, and another division would give other shares.", "caution": "Some of these results are doubtful; see the notes after them.", "zero_of_the_shifts": "The blank only adds HfO₂ to HfO₂, which should shift nothing, yet its vacuum step lies 0.26 ± 0.05 V from that of the stack with no layer, for an unknown cause. So the zero of these shifts is unsure by about that much, and those from the blank were mostly more negative than the measured ones.", "threshold_shift_of_all_cells_V": {"mean": -0.756, "standard_error": 0.068, "cells": 127, "mean_from_the_stack_with_no_layer": -0.495}, "r2SCAN": {"vacuum_step_hafnia_less_silica_eV": 0.049, "slab_gap_eV": 2.65, "highest_filled_state_shares": {"O": 0.95, "Si": 0.0, "Hf": 0.04, "Po": 0.01, "Dy": 0.0}, "lowest_empty_state_shares": {"O": 0.47, "Si": 0.03, "Hf": 0.02, "Po": 0.47, "Dy": 0.01}, "threshold_shift_V": -1.431, "largest_force_left_eV_per_angstrom": 0.099, "dopants": {"Dy": {"effective_coordination_number": 4.77, "oxygen_bond_angstrom": 2.213, "share_of_its_oxygens_on_Si": 0.44, "share_of_its_oxygens_on_Hf": 0.44}, "Po": {"effective_coordination_number": 3.51, "oxygen_bond_angstrom": 2.08, "share_of_its_oxygens_on_Si": 0.15, "share_of_its_oxygens_on_Hf": 0.8}}, "Si_O_Si_bridges": 39, "oxygens_on_one_Si": 18, "O_O_bonds": 0}, "structure_from_the_learned_potentials": {"cell_angstrom": [10.5, 10.5, 30.0], "elements": "O O O O O O O O Si O Si O O O Si O Si O O Si O Si O O Si Si Si O O O Si O O O Si O Si O O O Si O O O O O O O O Si Si Si Si O Si O O O O Si O O Si O Si O Si O O O Si Si Hf O O Hf Hf O O O O Hf O O O O O Hf O Hf O O O O Hf O O Hf O Hf O Hf O O O O O O Hf O O O O Hf Hf Hf O Hf O O Hf O O O Hf O Hf O O O Hf Hf O O Hf O Hf O O O Hf O Hf O O O O O O Po O Dy Po O Po O O O Dy O Po O O O O Po Po", "tags": "00101010110110110010100000011110010101010110100010100010111100111010101121212222121221211112112121121212221122221211212211212212212211211112121111111111111111111111111", "positions_angstrom": [[5.346, 7.885, 5.783], [6.791, 5.822, 6.184], [10.077, 9.677, 12.076], [0.037, 2.566, 6.999], [0.122, 9.711, 19.395], [3.437, 4.273, 8.418], [0.401, 5.626, 12.774], [1.665, 0.792, 6.031], [5.214, 10.142, 12.808], [6.987, 1.692, 10.435], [1.586, 2.216, 6.793], [7.069, 4.836, 9.982], [1.135, 9.52, 9.85], [2.336, 8.826, 7.529], [7.99, 0.603, 9.757], [2.264, 3.348, 10.635], [7.77, 0.373, 6.632], [4.191, 5.452, 6.159], [3.128, 4.878, 16.336], [1.474, 7.513, 8.006], [0.219, 1.127, 16.508], [8.383, 5.905, 6.453], [7.542, 0.557, 8.227], [5.347, 9.317, 7.979], [9.937, 8.491, 6.243], [5.214, 8.133, 9.094], [2.143, 9.734, 6.168], [0.238, 3.107, 12.164], [6.293, 6.179, 15.882], [3.842, 8.526, 9.942], [0.196, 10.455, 10.831], [5.153, 6.782, 8.179], [8.458, 3.424, 8.318], [6.572, 9.208, 12.622], [2.932, 2.97, 9.233], [7.682, 9.636, 10.306], [5.375, 6.476, 6.582], [8.572, 4.348, 12.745], [8.534, 5.994, 8.078], [4.91, 0.366, 11.36], [9.028, 3.075, 6.82], [8.397, 7.44, 11.715], [9.687, 4.827, 10.338], [8.937, 9.77, 6.332], [1.368, 7.825, 20.944], [9.098, 7.178, 5.706], [3.725, 9.862, 5.727], [1.899, 6.135, 7.226], [9.575, 0.819, 9.983], [8.52, 4.809, 9.188], [7.285, 8.474, 11.32], [2.922, 4.879, 6.987], [5.168, 9.394, 6.351], [10.449, 7.977, 7.697], [2.576, 8.745, 13.497], [0.84, 8.941, 5.464], [6.173, 7.686, 10.342], [1.373, 0.984, 11.213], [4.156, 8.998, 13.261], [1.635, 2.415, 11.838], [6.382, 10.398, 5.918], [2.355, 1.893, 8.179], [2.265, 8.464, 10.363], [4.405, 2.286, 9.629], [3.422, 3.378, 16.941], [8.192, 1.866, 6.124], [5.411, 1.8, 10.783], [2.261, 3.598, 6.195], [1.754, 7.135, 9.556], [8.988, 4.465, 5.968], [9.943, 4.516, 11.978], [5.407, 1.377, 19.813], [3.985, 2.571, 24.111], [2.566, 9.65, 18.121], [2.696, 4.324, 24.481], [5.013, 5.62, 17.563], [1.32, 4.323, 23.011], [0.198, 9.573, 22.714], [7.977, 6.066, 22.52], [7.972, 9.568, 22.52], [2.544, 2.06, 13.141], [3.982, 9.571, 24.112], [6.941, 4.159, 20.93], [5.451, 6.072, 22.713], [5.136, 7.821, 24.532], [6.177, 5.714, 12.942], [2.724, 9.571, 22.528], [6.97, 2.338, 16.771], [10.48, 8.717, 16.908], [4.495, 2.78, 13.911], [0.596, 6.154, 15.973], [7.942, 7.82, 24.472], [4.207, 2.36, 20.095], [1.884, 9.996, 14.301], [1.319, 7.824, 23.013], [8.773, 1.838, 18.178], [2.691, 0.821, 24.483], [2.562, 6.249, 20.342], [4.323, 7.54, 17.269], [3.988, 6.071, 24.109], [6.536, 1.111, 20.946], [6.571, 4.322, 23.006], [3.805, 8.016, 20.189], [10.382, 7.824, 24.536], [5.138, 4.322, 24.534], [2.694, 7.824, 24.484], [1.802, 0.807, 20.888], [8.481, 7.111, 14.524], [9.23, 9.571, 24.104], [2.728, 6.075, 22.528], [0.2, 2.573, 22.715], [5.446, 9.573, 22.716], [6.472, 2.047, 18.765], [9.232, 2.572, 24.104], [9.024, 9.476, 20.553], [9.12, 10.332, 17.445], [5.134, 0.822, 24.536], [1.56, 1.495, 15.051], [7.94, 0.824, 24.469], [10.381, 0.822, 24.533], [1.819, 5.215, 14.592], [1.009, 3.393, 14.955], [7.943, 4.324, 24.482], [6.781, 7.819, 20.852], [6.564, 0.823, 23.004], [7.974, 2.58, 22.521], [2.033, 9.524, 20.06], [0.203, 6.074, 22.72], [10.385, 4.32, 24.535], [2.41, 2.937, 18.098], [1.317, 0.823, 23.011], [9.232, 6.07, 24.107], [4.739, 10.421, 19.499], [5.329, 3.028, 11.93], [6.566, 7.823, 23.003], [0.318, 2.486, 19.54], [2.255, 2.65, 20.212], [2.219, 7.347, 14.228], [7.91, 9.873, 19.011], [2.726, 2.569, 22.529], [7.802, 5.852, 20.248], [5.448, 2.573, 22.715], [8.118, 2.421, 20.3], [1.687, 4.482, 20.85], [8.895, 4.298, 19.302], [1.454, 6.939, 18.445], [9.163, 0.888, 20.941], [7.656, 0.529, 16.252], [8.0, 8.354, 17.009], [6.905, 8.049, 15.366], [8.3, 3.728, 16.4], [10.059, 7.716, 12.982], [5.573, 8.51, 19.259], [6.529, 6.152, 18.733], [10.24, 3.214, 17.783], [3.36, 2.21, 15.732], [2.019, 8.397, 11.968], [3.848, 5.426, 19.143], [7.609, 4.802, 14.53], [6.149, 3.14, 14.962], [5.504, 5.158, 11.236], [9.222, 7.278, 19.75], [3.484, 4.496, 13.675], [5.211, 0.828, 13.859], [5.019, 3.535, 17.291], [9.876, 6.886, 17.614], [2.299, 8.111, 16.87]]}, "structure_after_r2SCAN": {"cell_angstrom": [10.5, 10.5, 30.0], "elements": "O O O O O O O O Si O Si O O O Si O Si O O Si O Si O O Si Si Si O O O Si O O O Si O Si O O O Si O O O O O O O O Si Si Si Si O Si O O O O Si O O Si O Si O Si O O O Si Si Hf O O Hf Hf O O O O Hf O O O O O Hf O Hf O O O O Hf O O Hf O Hf O Hf O O O O O O Hf O O O O Hf Hf Hf O Hf O O Hf O O O Hf O Hf O O O Hf Hf O O Hf O Hf O O O Hf O Hf O O O O O O Po O Dy Po O Po O O O Dy O Po O O O O Po Po", "tags": "00101010110110110010100000011110010101010110100010100010111100111010101121212222121221211112112121121212221122221211212211212212212211211112121111111111111111111111111", "positions_angstrom": [[5.346, 7.885, 5.783], [6.791, 5.822, 6.184], [10.11, 9.784, 12.043], [0.037, 2.566, 6.999], [0.113, 10.334, 19.07], [3.437, 4.273, 8.418], [0.444, 5.797, 12.643], [1.665, 0.792, 6.031], [5.264, 10.296, 12.756], [7.027, 1.761, 10.406], [1.586, 2.216, 6.793], [7.075, 4.847, 9.976], [1.164, 9.624, 9.804], [2.336, 8.826, 7.529], [8.015, 0.653, 9.742], [2.301, 3.43, 10.621], [7.77, 0.373, 6.632], [4.191, 5.452, 6.159], [3.077, 5.255, 16.156], [1.474, 7.513, 8.006], [0.226, 1.329, 16.294], [8.383, 5.905, 6.453], [7.542, 0.557, 8.227], [5.347, 9.317, 7.979], [9.937, 8.491, 6.243], [5.214, 8.133, 9.094], [2.143, 9.734, 6.168], [0.252, 3.238, 12.142], [6.238, 6.568, 15.701], [3.852, 8.534, 9.932], [0.225, 10.551, 10.792], [5.153, 6.782, 8.179], [8.458, 3.424, 8.318], [6.608, 9.327, 12.583], [2.932, 2.97, 9.233], [7.722, 9.688, 10.29], [5.375, 6.476, 6.582], [8.599, 4.543, 12.673], [8.534, 5.994, 8.078], [4.94, 0.455, 11.294], [9.028, 3.075, 6.82], [8.451, 7.527, 11.698], [9.728, 4.875, 10.276], [8.937, 9.77, 6.332], [1.356, 8.507, 20.658], [9.098, 7.178, 5.706], [3.725, 9.862, 5.727], [1.899, 6.135, 7.226], [9.598, 0.894, 9.937], [8.52, 4.809, 9.188], [7.314, 8.534, 11.304], [2.922, 4.879, 6.987], [5.168, 9.394, 6.351], [10.449, 7.977, 7.697], [2.631, 8.929, 13.437], [0.84, 8.941, 5.464], [6.197, 7.734, 10.33], [1.378, 1.1, 11.18], [4.216, 9.157, 13.233], [1.635, 2.526, 11.818], [6.382, 10.398, 5.918], [2.355, 1.893, 8.179], [2.27, 8.551, 10.325], [4.419, 2.3, 9.567], [3.44, 3.774, 16.779], [8.192, 1.866, 6.124], [5.448, 1.885, 10.72], [2.261, 3.598, 6.195], [1.739, 7.2, 9.571], [8.988, 4.465, 5.968], [9.975, 4.657, 11.919], [5.409, 1.996, 19.588], [3.995, 3.228, 23.854], [2.564, 10.155, 17.807], [2.706, 4.981, 24.224], [4.965, 6.109, 17.389], [1.33, 4.98, 22.755], [0.208, 10.23, 22.458], [7.987, 6.723, 22.264], [7.982, 10.225, 22.263], [2.57, 2.185, 13.094], [3.992, 10.228, 23.855], [7.017, 4.788, 20.644], [5.461, 6.729, 22.457], [5.146, 8.478, 24.276], [6.12, 5.924, 12.759], [2.734, 10.228, 22.272], [7.021, 2.749, 16.57], [10.45, 9.106, 16.616], [4.508, 2.998, 13.804], [0.414, 6.361, 15.694], [7.952, 8.476, 24.216], [4.206, 2.982, 19.858], [1.977, 10.168, 14.278], [1.329, 8.481, 22.756], [8.834, 2.334, 17.95], [2.701, 1.478, 24.226], [2.521, 6.869, 20.103], [4.309, 8.032, 16.981], [3.998, 6.728, 23.852], [6.563, 1.749, 20.702], [6.581, 4.979, 22.75], [3.806, 8.622, 19.884], [10.392, 8.48, 24.28], [5.148, 4.978, 24.277], [2.704, 8.481, 24.228], [1.786, 1.432, 20.6], [8.43, 7.483, 14.46], [9.24, 10.228, 23.847], [2.737, 6.732, 22.271], [0.21, 3.23, 22.458], [5.456, 10.23, 22.46], [6.506, 2.622, 18.54], [9.242, 3.229, 23.848], [9.077, 10.127, 20.356], [9.188, 10.774, 17.257], [5.144, 1.479, 24.279], [1.628, 1.733, 15.026], [7.95, 1.481, 24.212], [10.39, 1.479, 24.276], [1.801, 5.442, 14.466], [1.055, 3.608, 14.875], [7.953, 4.981, 24.225], [6.761, 8.425, 20.591], [6.573, 1.48, 22.747], [7.984, 3.237, 22.264], [2.075, 10.158, 19.781], [0.213, 6.731, 22.463], [10.395, 4.977, 24.278], [2.375, 3.352, 17.897], [1.327, 1.48, 22.754], [9.242, 6.727, 23.85], [4.759, 11.032, 19.262], [5.34, 3.154, 11.812], [6.576, 8.48, 22.746], [0.216, 3.282, 19.421], [2.236, 3.283, 19.998], [2.276, 7.541, 14.173], [7.9, 10.403, 18.849], [2.736, 3.226, 22.273], [7.755, 6.53, 20.018], [5.458, 3.23, 22.459], [8.168, 3.036, 20.067], [1.666, 5.131, 20.621], [8.845, 4.973, 18.856], [1.416, 7.368, 18.195], [9.205, 1.507, 20.723], [7.669, 0.946, 16.087], [7.956, 8.754, 16.873], [6.852, 8.424, 15.26], [8.329, 4.163, 16.169], [10.08, 7.858, 13.015], [5.598, 9.119, 18.996], [6.428, 6.805, 18.537], [10.167, 3.832, 17.589], [3.446, 2.527, 15.653], [2.066, 8.564, 11.929], [3.787, 5.958, 18.944], [7.562, 5.191, 14.363], [6.16, 3.469, 14.783], [5.475, 5.24, 11.112], [9.238, 7.808, 19.428], [3.482, 4.671, 13.482], [5.27, 1.017, 13.769], [5.02, 4.036, 17.106], [9.802, 7.328, 17.37], [2.262, 8.554, 16.665]]}, "notes_on_the_results": {"known_limit": "Where our DFT code holds a lanthanide's 4f shell in the core, it uses pslibrary's PAW files with an added f projector. That projector was set by agreement with VASP, so a repeat in VASP isn't wholly independent. "}, "run_times": ["melt and quench of 2 cells with the learned potential PET-MAD, 64 runs (167 atoms): 2,096 to 4,806 s each on 4 vCPUs (AMD EPYC, Intel Xeon).", "r²SCAN relaxation in our DFT code, 128 runs (167 atoms): 538 to 2,374 s each on 16 vCPUs (AMD EPYC, Intel Xeon).", "HSE06 single point in our DFT code, 4 runs (167 atoms): 766 to 1,958 s each on 16 vCPUs (AMD EPYC, Intel Xeon)."]}